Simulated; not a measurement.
{"formula": "Cu2AuF8", "space_group": "P-1", "property": "orbital make-up of the electronic states", "method": {"name": "r²SCAN+U+rVV10 (U = 3 eV on Cu), with Löwdin's projections of the states", "program": "our DFT code", "known_error": "In our tests on eleven compounds of Cr to Ni, VASP's U, which acts on other orbitals than our DFT code's, gave the d states 1 to 9 points more of the valence edge, in one made the lowest empty state another band's, and moved the d states' centre up by up to 0.4 eV and the anion's p down by up to 0.6 in the five where those were compared, while another choice of orbitals often changes a share by 10 to 60% of itself."}, "notes": ["Our DFT code projects the states on free atoms' orbitals, made orthogonal by Löwdin's method, and our own script averages over energy, so counts and shares are approximate.", "A shell's centre is the mean energy of the middle 80% of its filled states, over all its element's atoms, and its marks are the means around their 10% and 90% points. Its count includes its share of the bonds, so a formally empty shell has one too.", "What a shell has below the lowest energy that is counted, as in the 2s bands of N, O and F, is left out, so its count can be short.", "Energies are from the Fermi level, and states are counted down to −12 eV. A shell may have gaps between its marks, so its centre is a mean and needn't be a level. Weight in a distant band can pull a mark far out, and the centre too.", "The U lowers the filled states of the shell that it acts on and raises the empty ones, so these figures depend on its size.", "Densities of states are of both spins, and are converged to about 5%, except beside narrow peaks and in dips. Those at the Fermi level are averaged over about 0.1 eV, so beside a steep edge they take in its tail.", "The rest of the states lies in shells that aren't named, such as most elements' outer s, or in no orbital, as between the atoms. Most metals' empty p shells aren't projected on, so their neighbours' counts and shares take in part of that weight.", "These states are calculated without spin–orbit coupling, which would split Au 5d.", "The remaining notes are on the crystal's structure and ground state.", "r²SCAN+U+rVV10 can choose the wrong magnetic order, or give one to a crystal that really has none.", "With a U, an order of the d orbitals can distort a crystal far more than it really does."], "caution": "The crystal's structure or ground state is in some doubt; see the notes after the results.", "values": {"filled_shells": {"Cu 3d": {"electrons_per_atom": 8.9, "centre_eV": -4.59, "lower_mark_eV": -6.7, "upper_mark_eV": -1.9}, "Au 5d": {"electrons_per_atom": 8.6, "centre_eV": -3.44, "lower_mark_eV": -6.9, "upper_mark_eV": -1.2}, "F 2p": {"electrons_per_atom": 5.6, "centre_eV": -3.64, "lower_mark_eV": -6.3, "upper_mark_eV": -1.6}}, "states_at_the_fermi_level_per_eV_per_atom": 0.65, "mean_states_per_eV_per_atom_in_ranges_from_the_fermi_level": {"−1.5 to 0 eV": 0.42, "−0.3 to 0 eV": 0.29, "0 to 0.3 eV": 0.31, "0 to 1.5 eV": 0.092}, "shares_at_the_fermi_level_percent": {"Cu 3d": 53, "F 2p": 40, "Au 5d": 5, "the rest": 2}, "states_at_the_fermi_level_per_eV_per_atom_of_its_element": {"Cu 3d": 1.89, "Au 5d": 0.36, "F 2p": 0.36}}, "structure": {"cell": {"a": 5.033, "b": 5.24, "c": 5.683, "alpha": 82.53, "beta": 89.14, "gamma": 70.63}, "sites": [["Cu", "2i", 0.2446, 0.5012, 0.6273], ["Au", "1a", 0, 0, 0], ["F", "2i", 0.1339, 0.2798, 0.4235], ["F", "2i", 0.1845, 0.2699, 0.9214], ["F", "2i", 0.3024, 0.7455, 0.8449], ["F", "2i", 0.3704, 0.7025, 0.3531]], "relaxed_in": "r²SCAN+U+rVV10 (U = 3 eV on Cu)", "starting_structure": "a calculated one from the Alexandria database"}, "ground_state": {"method": "r²SCAN+U+rVV10", "program": "our DFT code", "energy_above_hull_meV_per_atom": 53, "magnetic_order": "ferromagnetic", "kind_of_order_is_decided_in_this_method": false}, "notes_on_the_results": {"notes": ["Within 1.5 eV of the Fermi level the density of states, per eV and atom and averaged over about 0.1 eV, is highest (1.32) at −1.25 eV. Unaveraged, it is under 0.002, as in a gap or a very light band, from about +0.28 to +1.23 eV.", "The remaining notes are on the crystal's structure and ground state.", "The crystal's relaxation began in space group C2/m with 11 atoms in the primitive cell, and didn't keep that symmetry.", "The crystal's strongest bonds, judged by their lengths, formed layers before its relaxation, and now form a three-dimensional network.", "The magnetic order is undecided, since the lowest states are too close to rank with confidence.", "The electrons with a U may settle in several states, and this is the lowest that a search found in this cell.", "The ground state's Fermi level lies about 0.2 eV above a gap of about 0.7 eV, with 1 electron between them for every 11 atoms, and about 0.2 eV below a gap of about 1.0 eV, with 1 hole between them for every 11 atoms.", "The crystal comes out as a metal with its U, which suits insulators: a U favours moments, and an order of charges or orbitals that would open a gap can be missed."]}, "run_times": {"this_property": ["Our DFT code, r²SCAN+U+rVV10 single point with density of states (11 atoms, 392 k-points, 2,352-point k-mesh for the density of states, spin-polarised): 5.6 min on 16 vCPUs (Intel Xeon)."]}}